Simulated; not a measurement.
{"formula": "YRh2Ga", "space_group": "R-3m", "property": "plasma frequency and Fermi velocity", "method": {"name": "r²SCAN", "program": "The DFT code and BoltzTraP2 26.3.1", "known_error": "In our tests on 28 metals, its plasma frequencies missed the measured ones by 13% in the median and were mostly too high, most of all in the magnets Fe and FeSn, at 1.7 and 2.6 times the measured."}, "notes": ["BoltzTraP2 interpolated the bands from 5668 irreducible k-points. The sums over the Fermi surface are at 300 K, without spin–orbit coupling. The plasma frequency is Drude's, unscreened. All electrons are taken to have one mean free path λ, which isn't calculated. Correlations that make electrons heavier are left out."], "structure": {"cell": {"a": 5.533, "c": 23.34}, "sites": [["Y", "3a", 0, 0, 0], ["Y", "6c", 0, 0, 0.1404], ["Rh", "18h", 0.1643, 0.8357, 0.2509], ["Ga", "3b", 0, 0, 0.5], ["Ga", "6c", 0, 0, 0.3341]], "relaxed_in": "r²SCAN", "starting_structure": "a calculated one from the Alexandria database"}, "values": {"plasma_frequency_eV": 2.78, "rms_fermi_velocity_1e5_m_per_s": 3.32, "resistivity_times_mean_free_path_1e-16_ohm_m2": 23.0, "lowest_plasma_frequency_eV": 2.32, "highest_plasma_frequency_eV": 3.53, "resistivity_times_mean_free_path_along_best_axis_1e-16_ohm_m2": 14.9, "resistivity_times_mean_free_path_along_worst_axis_1e-16_ohm_m2": 31.6}, "ground_state": {"method": "r²SCAN", "program": "dft", "energy_above_hull_meV_per_atom": 0, "magnetic_order": "none"}, "notes_on_the_results": {"notes": ["The plasma frequency is 2.32 eV in the ab plane and 3.53 along c, with a root mean square of 2.78. On their own k-mesh, these sums have 0.46 states per eV and atom at the Fermi level.", "The resistivity times λ is 31.6 × 10⁻¹⁶ Ω m² in the ab plane and 14.9 along c, with a harmonic mean of 23.0."]}, "run_times": {"this_property": ["r²SCAN single point with band energies (12 atoms, 196 k-points, bands at 48 k-points): 17 s on 4 vCPUs (AMD EPYC).", "r²SCAN single point with band energies, 15 runs (12 atoms, 196 k-points): from 11 s (bands at 132 k-points) to 43 s (bands at 1,133 k-points) on 16 vCPUs (AMD EPYC), summing to 7.5 min.", "BoltzTraP2, band interpolation and Boltzmann transport, 5 runs (12 atoms, 7 bands): from 3 s (48 irreducible k-points) to 24 s (2,128 irreducible k-points) on 4 vCPUs (Intel Xeon), summing to 40 s.", "BoltzTraP2, band interpolation and Boltzmann transport (12 atoms, 7 bands, 5,668 irreducible k-points): 2.9 min on 32 vCPUs (AMD EPYC).", "Together these used 3.6 vCPU-hours."]}}